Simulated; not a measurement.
{"formula": "La2O3", "space_group": "P-3m1", "property": "a dopant's or impurity's charge states, levels and formation energy", "of": {"defect": "interstitial Ar"}, "series": ["Guests between the atoms in La2O3 (P-3m1)", "Ar between the atoms in different crystals"], "results": {"r²SCAN": {"method": {"name": "r²SCAN supercell at one k-point, searched from several starting structures in PBEsol, with more supplied afterwards, corrected for its size, and set against HSE06's band edges, with the energies of the states that are stable or nearly so from a larger supercell of 120 atoms", "program": "VASP 6.6.1 for the supercells and the alignment of the band edges, and our DFT code for the host's permittivities, gap in HSE06 and competing phases, with our own scripts for the search, the relaxations and the size correction", "known_error": "As it's run here, against 10 measured levels of interstitials (all in Si or Ge), this method was 0.08 eV off on average, or 7% of the gap (18% at worst), where guessing mid-gap is 27% off. Any that it didn't find in the gap (2) count as at its edge. That passed our mark. The tests of the method as it's run here weren't blind: the calculation, and our rules for which values count, were refined after results on those cases had been seen, though nothing was fitted to them. Formation energies were checked only for 8 interstitial 3d metals in Si, and were 0.43 eV (16%) from measured ones on average, and mostly too low.", "formation_energies": "They are VASP's, all shifted by under 0.01 eV, which is our DFT code's difference from it on single points at a charge of 0, each with its own elements. That is because VASP's PAW files here are lighter."}, "values": {"host_band_gap_in_HSE06_eV": 5.28, "stable_charges": [2, 0], "further_charges_may_be_stable": true, "transition_levels": [{"charges": "+2/0", "above_valence_band_eV": 1.43, "below_conduction_band_eV": 3.86}], "formation_energy_with_fermi_level_at_valence_band_top_eV": {"+2": 1.15, "0": 4.0}, "formation_energy_with_fermi_level_in_mid_gap_eV": null, "growth_for_these_energies": {"favours_the_defect": "most", "chemical_potentials_from_elements_at_0_K_eV": {"Ar": 0.0}, "in_equilibrium_with": ["elemental Ar"]}}, "bader_charges": {"method": "Bader's partition of r²SCAN's density in our DFT code, on VASP's structures and spins, in units of e. They are usually much smaller than formal charges.", "by_the_cell's_charge": {"+2": {"guest": -0.05, "nearest_neighbours": [{"element": "La", "count": 6, "mean_charge": 2.07, "in_the_perfect_crystal": 2.09}, {"element": "O", "count": 6, "mean_charge": -1.36, "in_the_perfect_crystal": -1.37}]}, "0": {"guest": -0.05, "nearest_neighbours": [{"element": "La", "count": 6, "mean_charge": 2.09, "in_the_perfect_crystal": 2.09}, {"element": "O", "count": 8, "mean_charge": -1.38, "in_the_perfect_crystal": -1.39}]}}}, "second_code": {"method": "Our DFT code repeated the stable states in r²SCAN as single points on VASP's structures and spins, with its own PAW files and its own energies of the elements. It then searched each for a lower electronic state, with the spin free and the atoms held. The structures, the band edges, any change in a larger supercell and any hydrogen-like estimate are taken from the first calculation, so those aren't checked.", "levels_above_valence_band": {"(+2/0)": {"VASP_eV": 1.43, "dft_eV": 1.43, "difference_as_percent_of_the_gap": 0.0}}, "search_by_charge": {"+2": "It found no state more than 0.05 eV lower.", "0": "It found no state more than 0.05 eV lower."}}}, "HSE06": {"method": {"name": "HSE06 supercell at one k-point, with the atoms relaxed from where r²SCAN left them after a search in PBEsol, and from the structures that were supplied afterwards, and corrected for its size, with r²SCAN's changes of energy in a larger supercell of 120 atoms", "program": "Our DFT code, after the semilocal runs in VASP 6.6.1, with our own scripts for the search, the relaxations and the size correction", "known_error": "As it's run here, against 9 measured levels of interstitials (all in Si or Ge), this method was 0.13 eV off on average, or 12% of the gap (28% at worst), where guessing mid-gap is 26% off. Any that it didn't find in the gap (2) count as at its edge. That missed our pass mark, since it lacked over a fifth of the levels. It gave no value for 1 more. The tests of the method as it's run here weren't blind: the calculation, and our rules for which values count, were refined after results on those cases had been seen, though nothing was fitted to them."}, "values": {"host_band_gap_eV": 5.23, "stable_charges": [2, 0], "further_charges_may_be_stable": true, "transition_levels": [{"charges": "+2/0", "above_valence_band_eV": 1.63, "below_conduction_band_eV": 3.6}]}}, "DD-RSH-CAM": {"method": {"name": "DD-RSH-CAM supercell at one k-point, with the atoms relaxed from where r²SCAN left them after a search in PBEsol, and from the structures that were supplied afterwards, and corrected for its size, with r²SCAN's changes of energy in a larger supercell of 120 atoms", "program": "Our DFT code, after the semilocal runs in VASP 6.6.1, with our own scripts for the search, the relaxations and the size correction", "known_error": "As it's run here, against 9 measured levels of interstitials (all in Si or Ge), this method was 0.23 eV off on average, or 20% of the gap (54% at worst), and mostly too high, where guessing mid-gap is 26% off. Any that it didn't find in the gap (2) count as at its edge. That missed our pass mark, since it lacked over a fifth of the levels. It gave no value for 1 more. The tests of the method as it's run here weren't blind: the calculation, and our rules for which values count, were refined after results on those cases had been seen, though nothing was fitted to them."}, "values": {"host_band_gap_eV": 6.23, "stable_charges": [2, 0], "further_charges_may_be_stable": true, "transition_levels": [{"charges": "+2/0", "above_valence_band_eV": 2.46, "below_conduction_band_eV": 3.77}]}}}, "agreement": "The functionals r²SCAN, HSE06 and DD-RSH-CAM agree that this defect can turn positive (a donor level), and that it is stable at a charge of +2 and 0. A level counts here however deep it is, and needn't dope the crystal. Further charges may be stable in each. The one level that can be compared is (+2/0): r²SCAN, HSE06 and DD-RSH-CAM put it 27%, 31% and 39% of the way up their gaps, and differ by 12% of the gap. These results aren't independent: they share the structures that were supplied, the hybrids otherwise start from r²SCAN's structures and spins, or from each other's, and try no other charge, and r²SCAN takes HSE06's band edges.", "explaining_quantities": {"about": "These are for the first supercell, and the charges that came out stable, except those whose energy is only an estimate. Each functional relaxes from the last one's structure, and stops once it's predicted to gain under 8 meV more (16 in r²SCAN, after its first step), so distances may be a few hundredths of an Å off its own minimum, or still the last one's. One k-point can split bonds that should be equal, by as much as 6% for a soft centre in a narrow gap, and so a splitting of that size doesn't show a real distortion. A guest's move off its site may be false too. Orbitals are Kohn–Sham ones at the supercell's one k-point, which misses the band edges, and count from that functional's own valence-band top with no correction for the cell's charge, so they aren't transition levels. The nearest atoms needn't all be bonded.", "host_band_edges_on_r²SCAN's_structure_with_the_mean_potentials_aligned": {"r²SCAN": {"valence_band_top_eV": 0.0, "conduction_band_bottom_eV": 4.24}, "HSE06": {"valence_band_top_eV": -0.69, "conduction_band_bottom_eV": 4.59}}, "host_static_permittivity_in_r²SCAN_principal_values": [26.0, 26.0, 26.7], "r²SCAN": {"moments_and_shares": "within VASP's atomic spheres", "by_charge": {"+2": {"no_atom_moved_in_this_functional": true, "nearest_atoms_Å": {"La": [2.96, 2.97, 3.0, 3.01, 3.01, 3.02], "O": [3.0, 3.0, 3.0, 3.04, 3.06, 3.12]}, "largest_move_of_a_host_atom_Å": 3.98, "the_cell's_moment_μB": 0, "highest_filled_orbital": {"eV": 0.01, "percent_on_the_guest": 0}, "lowest_empty_orbital": {"eV": 4.31, "percent_on_the_guest": 0}}, "0": {"nearest_atoms_Å": {"O": [2.58, 2.58, 2.58, 2.58, 2.58, 2.58], "La": [2.85, 2.85, 2.85, 2.85, 2.85, 2.86]}, "largest_move_of_a_host_atom_Å": 0.14, "the_cell's_moment_μB": 0, "highest_filled_orbital": {"eV": -0.05, "percent_on_the_guest": 3}, "lowest_empty_orbital": {"eV": 4.36, "percent_on_the_guest": 0}}}}, "HSE06": {"moments_and_shares": "Hirshfeld's and Voronoi's, in our DFT code", "by_charge": {"+2": {"nearest_atoms_Å": {"La": [2.96, 2.98, 3.01, 3.02, 3.03, 3.03], "O": [3.0, 3.0, 3.0, 3.06, 3.06, 3.11]}, "largest_move_of_a_host_atom_Å": 3.97, "the_cell's_moment_μB": 0, "highest_filled_orbital": {"eV": 0.02, "percent_on_the_guest": 0}, "lowest_empty_orbital": {"eV": 5.38, "percent_on_the_guest": 1}}, "0": {"nearest_atoms_Å": {"O": [2.57, 2.57, 2.57, 2.57, 2.57, 2.57], "La": [2.85, 2.85, 2.85, 2.85, 2.85, 2.85]}, "largest_move_of_a_host_atom_Å": 0.13, "the_cell's_moment_μB": 0, "highest_filled_orbital": {"eV": -0.06, "percent_on_the_guest": 2}, "lowest_empty_orbital": {"eV": 5.44, "percent_on_the_guest": 0}}}}, "DD-RSH-CAM": {"moments_and_shares": "Hirshfeld's and Voronoi's, in our DFT code", "by_charge": {"+2": {"nearest_atoms_Å": {"La": [2.96, 2.97, 3.0, 3.02, 3.02, 3.03], "O": [3.0, 3.01, 3.01, 3.06, 3.06, 3.12]}, "largest_move_of_a_host_atom_Å": 3.98, "the_cell's_moment_μB": 0, "highest_filled_orbital": {"eV": -0.05, "percent_on_the_guest": 0}, "lowest_empty_orbital": {"eV": 6.42, "percent_on_the_guest": 1}}, "0": {"nearest_atoms_Å": {"O": [2.57, 2.57, 2.57, 2.57, 2.57, 2.57], "La": [2.84, 2.84, 2.84, 2.85, 2.85, 2.85]}, "largest_move_of_a_host_atom_Å": 0.13, "the_cell's_moment_μB": 0, "highest_filled_orbital": {"eV": -0.08, "percent_on_the_guest": 1}, "lowest_empty_orbital": {"eV": 6.48, "percent_on_the_guest": 0}}}}}, "structure": {"host": {"relaxed_in": "r²SCAN", "relaxed_by": "our DFT code", "cell": {"a": 3.935, "c": 6.127}, "sites": [["La", "2d", "1/3", "2/3", 0.2462], ["O", "1a", 0, 0, 0], ["O", "2d", "1/3", "2/3", 0.6461]], "starting_structure": "a calculated one from the Materials Project"}, "defect_in_r²SCAN": {"supercell_vectors_Å": [[7.871, 0.0, -6.127], [-3.935, 6.816, -6.127], [3.935, 6.816, 6.127]], "the_16_nearest_atoms_from_the_guest_by_charge_Å": {"+2": [["La", -0.07, -2.46, -1.64], ["La", 0.04, 2.48, 1.63], ["O", -1.83, 1.09, 2.11], ["O", 1.79, -1.05, -2.17], ["O", 1.84, 0.98, 2.16], ["La", 1.98, -1.37, 1.8], ["La", 2.04, 1.29, -1.79], ["La", -2.19, 1.26, -1.65], ["La", -2.23, -1.21, 1.64], ["O", -1.89, -1.03, -2.16], ["O", -0.09, 2.14, -2.18], ["O", -0.17, -2.18, 2.23], ["O", 1.88, 3.29, -0.01], ["O", 1.83, -3.34, 0.01], ["O", -1.9, 3.31, 0.06], ["O", -1.97, -3.31, 0.02]], "0": [["O", -0.02, 2.4, 0.94], ["O", -2.07, -1.21, 0.94], ["O", 2.07, 1.21, -0.94], ["O", 2.09, -1.19, 0.94], ["O", -2.09, 1.19, -0.94], ["O", 0.01, -2.4, -0.94], ["La", -0.01, 2.38, -1.57], ["La", 2.06, -1.19, -1.57], ["La", -2.06, -1.2, -1.57], ["La", 2.06, 1.19, 1.57], ["La", 0.01, -2.38, 1.57], ["La", -2.07, 1.18, 1.57], ["O", 0.0, 0.0, 3.11], ["O", -0.01, 0.0, -3.12], ["O", 3.97, 2.31, 0.92], ["O", -0.02, 4.59, -0.92]]}}}, "notes": {"on all the methods": ["Where this defect is positive, the Ar atom itself probably stays neutral, and the carriers lie mostly on the host's atoms, so those levels aren't Ar's own. It wasn't tested whether the same distortion would hold them without the Ar, and no barrier to it was calculated.", "Charges from +2 to −1 were calculated, in a supercell of 60 atoms whose images lie 10.0 Å apart. There, at one mean-value k-point, away from Γ, VASP relaxed 43 defect structures with PBEsol, and then, with r²SCAN, the best at each charge that the defect held. A relaxation stops, often at its first step in the second functional, once it is predicted to gain under 4 meV more in the first or 8 meV in the second (16 after its first step), and that gain is counted. One that runs out of steps may have up to 50 meV left. The size correction (after Kumagai and Oba) uses a static permittivity of 26 to 27 by axis. Of the structures in PBEsol, 24 began from random places, at charges of +2 and 0, and two of these came to no usable end. Where PBEsol left other forms near the best there, the lowest few were relaxed in r²SCAN too. Last, four in PBEsol began from the best structure of a nearby charge. That stage found no clearly lower state that is counted. Since the first supercell's size can decide between close structures, one more of them, at a charge of +2, was relaxed in r²SCAN in a larger one too. No clearly lower state came of that. After all that, one more structure was supplied, since other runs of ours suggested a lower state or a further stable charge. At +2 there was one that we had reached by relaxations, at this charge or others, from a starting structure with the guest in a host atom's place and that atom beside it. That one was relaxed in r²SCAN in the first supercell and, if it was sound there, in the larger one, which decides. That lowered r²SCAN's own state by 0.48 eV at +2. Each form that we had reached so was also tried in PBEsol at any nearby charge where it seemed promising, and only the best were supplied.", "But for what was supplied, only its likeliest places and some random ones were calculated, so a lower one may have been missed.", "A guest that takes a host atom's site, and leaves that atom between the others, can count as this defect too, but the search often misses such forms. The values aren't compared with those of the two as separate defects, which may cost less.", "At a charge of +2 it has in effect taken one O's site in the first supercell, so the atom without a site is the host's.", "Only the nearest neighbours are listed, so longer bonds may be left out.", "Every value leaves out spin–orbit coupling, which in r²SCAN hardly changes the host's gap.", "The host was relaxed with its symmetry kept. On a coarser k-mesh that both codes took, VASP's gap with the supercell's PAW files differs from our DFT code's in HSE06 by +0.012 eV (+0.2%), and in DD-RSH-CAM by +0.013 eV (+0.2%).", "DD-RSH-CAM's share of exact exchange comes from the electronic permittivity in r²SCAN, and wasn't made self-consistent. Fitted to the screening in the random-phase approximation on r²SCAN's bands, its inverse range is 1.44 Å⁻¹.", "The search can still miss a lower structure. In 91 settled defects of a random sample, twelve further random starting structures at each charge that they held lowered the least energy at some Fermi level by over 0.1 eV in 11, in r²SCAN's first supercell. The median of those falls was 0.4 eV (17% of the gap), and the largest 1.9 eV. Counting unstable charges too, 27 of 424 states fell by over 0.1 eV. This record's values include no such further random structures.", "To scale any error here, 0.1 eV is 1.9% of this crystal's gap in HSE06. The tests and other runs of ours that the methods' notes cite mostly used earlier builds of the programs."], "on r²SCAN": ["Aligned by the mean electrostatic potential, HSE06's valence-band top lies 0.69 eV below r²SCAN's, and its conduction-band bottom 0.35 eV above r²SCAN's, whose gap is 4.24 eV with the supercell's settings. Unless it is said below, a deep level stays put while those edges move, so its depth changes by that edge's shift.", "With r²SCAN, VASP also relaxed the states that are stable or nearly so in a larger supercell, of 120 atoms whose images lie 13.6 Å apart, and corrected them likewise. That changed their energies by +0.20 eV at +2, +0.07 eV at +1 and −0.10 eV at 0. The results include those changes, while the structures are the first cell's. Any other charge takes the change of the nearest one that was repeated. Counting from the valence-band top, the first cell alone gave (+2/0) at 1.58 eV. A still larger cell might move (+2/0) and the formation energy by up to as much again, either way.", "The level (+2/0) takes more than one electron at once (negative U), and there the charge +1 lies 1.11 eV higher.", "At a charge of 0, it has 8 O at 2.58 to 3.12 Å and 6 La at 2.85 Å. At a charge of +2, it has 6 La at 2.96 to 3.02 Å and 6 O at 3.00 to 3.12 Å, and one O atom has moved 4.0 Å away from it, and two O have formed a bond of 1.47 Å.", "Much of the conduction-band bottom lies on La, whose 4f levels r²SCAN misplaces, so the defect's levels are less sure than usual. The study stops at a charge of −1, though the defect may have room for more electrons. So a level may be missing, and the formation energy too high where the Fermi level is high. Runs beyond it were made, but some didn't settle or moved atoms too far out for this cell.", "These numbers aren't settled, and are only for information. In mid-gap the formation energy came out at 4.00 eV.", "With the Fermi level at the valence-band top, the formation energy is 3.69 eV at a charge of +1. By these runs that charge is never stable.", "HSE06 often makes so wide a gap too narrow, by a few tenths of an eV or, in the widest, by over 2 eV, so levels may lie further from one edge or both than is given, and one just inside the true gap may be missed. The edges' error also passes into the formation energies of charged states, and of those with a shallow or localised carrier.", "At a charge of +2, some of the holes are in a bond between the host's own O atoms. In r²SCAN the lowest such bond that we found in the perfect crystal, calculated likewise, has its own level (+2/0) 0.62 eV above the valence-band top. To move two of the defect's holes into one far away would cost 1.61 eV at +2.", "The chemical potentials rest on energies at 0 K in r²SCAN, by our DFT code, of the elements, the host and any competing phases, each relaxed within its symmetry and searched for lower magnetic states in small cells. Those phases were picked from lists of known and predicted crystals by earlier calculations and learned potentials' estimates, so one may have been missed. Unmeasured cells that seem to be only the host with a little of the guest weren't counted.", "Between the charges +2 and 0 this Ar's Bader charge changes by only 0.01 e, so the carriers that make that difference probably lie mostly on the host's atoms."], "on HSE06": ["Our DFT code then relaxed the perfect cell and four of the defect's structures in HSE06, on the same lattice. The perfect cell's atoms moved by up to 0.01 Å, which gained 0.01 eV, and the defect's structures were given the same moves beforehand. The valence-band top and the gap of 5.23 eV are HSE06's by our DFT code for the crystal's own cell, whose atoms were relaxed likewise, but on a k-mesh and with its symmetry kept. That narrowed the gap by 0.05 eV.", "At each structure's end our DFT code searched for a lower electronic state, with the net spin free. The atoms were held in that search, so it can miss a state that is lower only once they have moved. For the states that count it found none more than 0.03 eV lower.", "Last, this hybrid relaxed the defect straight from each supplied structure. At +2 that gave the state that counts, whose gain on relaxing is from there.", "With r²SCAN, VASP also relaxed the states that are stable or nearly so in a larger supercell, of 120 atoms whose images lie 13.6 Å apart, and corrected them likewise. That changed their energies by +0.20 eV at +2, +0.07 eV at +1 and −0.10 eV at 0. HSE06 wasn't run in that cell, and its energies at those charges are given the same changes. A still larger cell might move a level by up to as much again, either way. Any other charge takes the change of the nearest one that was repeated.", "As the Fermi level rises through the gap, the defect's charge goes from +2 to 0. (+2/0) lies 1.63 eV above the valence-band top and 3.60 eV below the conduction-band bottom. It takes more than one electron at once (negative U), and there the charge +1 lies 1.22 eV higher. No negative state was found to be stable in the gap.", "Counting from the valence-band top, the study from r²SCAN's energies, in HSE06's gap of 5.28 eV on r²SCAN's structure, has (+2/0) at 1.43 eV.", "At a charge of 0, it has 8 O at 2.57 to 3.12 Å and 6 La at 2.85 Å. At a charge of +2, it has 6 La at 2.96 to 3.03 Å and 6 O at 3.00 to 3.11 Å, and one O atom has moved 4.0 Å away from it, and two O have formed a bond of 1.43 Å.", "The defect's own relaxation in HSE06 gained 0.03 eV at +2, 0.01 eV at +1 and 0.02 eV at 0.", "Much of the conduction-band bottom lies on La, whose 4f levels r²SCAN misplaces, so the defect's levels are less sure than usual. The study stops at a charge of −1, though the defect may have room for more electrons. So a level may be missing where the Fermi level is high. Runs beyond it were made, but some didn't settle or moved atoms too far out for this cell.", "HSE06 often makes so wide a gap too narrow, by a few tenths of an eV or, in the widest, by over 2 eV, so levels may lie further from one edge or both than is given, and one just inside the true gap may be missed.", "At a charge of +2, some of the holes are in a bond between the host's own O atoms. In HSE06 the lowest such bond that we found in the perfect crystal, calculated likewise, has its own level (+2/0) 0.79 eV above the valence-band top. To move two of the defect's holes into one far away would cost 1.70 eV at +2."], "on DD-RSH-CAM": ["Our DFT code then relaxed the perfect cell and four of the defect's structures in DD-RSH-CAM, on the same lattice. The perfect cell's atoms moved by up to 0.01 Å, which gained 0.03 eV, and the defect's structures were given the same moves beforehand. The valence-band top and the gap of 6.23 eV are DD-RSH-CAM's by our DFT code for the crystal's own cell, whose atoms were relaxed likewise, but on a k-mesh and with its symmetry kept. That narrowed the gap by 0.07 eV. DD-RSH-CAM's share of exact exchange falls from 100% at short range to 22% at long range, which is the inverse of the crystal's electronic permittivity, and is half way between at 0.3 Å.", "At each structure's end our DFT code searched for a lower electronic state, with the net spin free. The atoms were held in that search, so it can miss a state that is lower only once they have moved. For the states that count it found none more than 0.03 eV lower.", "Last, this hybrid relaxed the defect straight from each supplied structure. At +2 that gave the state that counts, whose gain on relaxing is from there.", "With r²SCAN, VASP also relaxed the states that are stable or nearly so in a larger supercell, of 120 atoms whose images lie 13.6 Å apart, and corrected them likewise. That changed their energies by +0.20 eV at +2, +0.07 eV at +1 and −0.10 eV at 0. DD-RSH-CAM wasn't run in that cell, and its energies at those charges are given the same changes. A still larger cell might move a level by up to as much again, either way. Any other charge takes the change of the nearest one that was repeated.", "As the Fermi level rises through the gap, the defect's charge goes from +2 to 0. (+2/0) lies 2.46 eV above the valence-band top and 3.77 eV below the conduction-band bottom. It takes more than one electron at once (negative U), and there the charge +1 lies 1.18 eV higher. No negative state was found to be stable in the gap.", "Counting from the valence-band top, the study from r²SCAN's energies, in HSE06's gap of 5.3 eV, has (+2/0) at 1.43 eV. That puts (+2/0) 3.86 eV below HSE06's conduction-band bottom.", "At a charge of 0, it has 8 O at 2.57 to 3.13 Å and 6 La at 2.85 Å. At a charge of +2, it has 6 La at 2.96 to 3.03 Å and 6 O at 3.00 to 3.12 Å, and one O atom has moved 4.0 Å away from it, and two O have formed a bond of 1.41 Å.", "The defect's own relaxation in DD-RSH-CAM gained 0.07 eV at +2, 0.02 eV at +1 and 0.03 eV at 0.", "Much of the conduction-band bottom lies on La, whose 4f levels r²SCAN misplaces, so the defect's levels are less sure than usual. The study stops at a charge of −1, though the defect may have room for more electrons. So a level may be missing where the Fermi level is high. Runs beyond it were made, but some didn't settle or moved atoms too far out for this cell.", "In our tests on oxides of Zn, Cd or main-group metals, DD-RSH-CAM's gap was usually wider than the measured one, in nine of them by 0.7 eV on average. So this gap may be too wide, and levels may lie nearer one edge or both than is given.", "At a charge of +2, some of the holes are in a bond between the host's own O atoms. In DD-RSH-CAM the lowest such bond that we found in the perfect crystal, calculated likewise, has its own level (+2/0) 1.58 eV above the valence-band top. To move two of the defect's holes into one far away would cost 1.77 eV at +2."]}, "run_times": ["HSE06 single point, with a search for lower states, in our DFT code (60 atoms): 315 s on 8 vCPUs (AMD EPYC).", "HSE06 relaxation, with a search for lower states, in our DFT code (60 atoms): 194 s on 8 vCPUs (AMD EPYC).", "HSE06 band edges of the host in our DFT code (5 atoms): 12 s on 16 vCPUs (AMD EPYC).", "HSE06 relaxation of the host's own cell in our DFT code (5 atoms): 23 s on 8 vCPUs (AMD EPYC).", "HSE06 band edges of the host in our DFT code (5 atoms): 26 s on 8 vCPUs (AMD EPYC).", "HSE06 relaxation, with a search for lower states, in our DFT code, 3 runs (61 atoms): 15 to 21 s each on one H200.", "DD-RSH-CAM single point, with a search for lower states, in our DFT code (60 atoms): 382 s on 8 vCPUs (AMD EPYC).", "DD-RSH-CAM relaxation, with a search for lower states, in our DFT code (60 atoms): 399 s on 8 vCPUs (AMD EPYC).", "DD-RSH-CAM band edges of the host in our DFT code (5 atoms): 14 s on 16 vCPUs (AMD EPYC).", "DD-RSH-CAM relaxation of the host's own cell in our DFT code (5 atoms): 40 s on 8 vCPUs (Intel Xeon).", "DD-RSH-CAM band edges of the host in our DFT code (5 atoms): 98 s on 8 vCPUs (Intel Xeon).", "DD-RSH-CAM relaxation, with a search for lower states, in our DFT code, 3 runs (61 atoms): 22 to 31 s each on one H200.", "HSE06 relaxation, with a search for lower states, in our DFT code (61 atoms): 17 s on one H100.", "DD-RSH-CAM relaxation, with a search for lower states, in our DFT code (61 atoms): 28 s on one H100.", "HSE06 single point of a reference in our DFT code (1 atoms): 6 s on 8 vCPUs (AMD EPYC).", "r²SCAN single point, with a search for lower states, in our DFT code, 3 runs (60 to 61 atoms): 45 to 99 s each on 8 vCPUs (AMD EPYC, Intel Xeon).", "r²SCAN single point of a reference in our DFT code (1 atoms): 6 s on 8 vCPUs (Intel Xeon)."]}